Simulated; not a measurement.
{"material": "amorphous SiO₂/largely crystalline HfO₂ with an oxide layer of 75% Ge and 25% Ta", "family": "dipole layers between amorphous silica and largely crystalline hafnia", "design": {"dopant": "Ta", "codopant": "Ge", "share": 75}, "added_cations_1e14_per_cm2": {"Ge": 5.44, "Ta": 1.81}, "method": "Learned potentials made this structure. NEP89 quenched the two films, and PET-MAD relaxed them, and then, with every mass set to 25 u, melted the middle of the stack at 5000 K, held it at 3200 K for 4.5 ps, cooled it to 1400 K in 9 ps and then to 100 K, and relaxed it. r²SCAN at 500 eV (PAW, Γ point, dipole correction) then relaxed it for up to 12 steps, towards 0.12 eV/Å. Atoms tagged 0 stayed where the potentials put them, and those tagged 2 moved as one body. The undoped stacks' and crystalline oxides' values were calculated beforehand in the DFT code, with the same PAW files. A threshold shift is the vacuum step of a blank, which is the same stack with a layer of HfO₂, less this stack's.", "check_against_measurements": "This method missed its check: for six elements, differences between mean shifts were 0.32 V off, where 0.25 was allowed and predicting no change gives 0.44. That supports a large change's direction, and not its size. The other quantities are unchecked. No measured shift was compared for Ge.", "limits": "There is no silicon channel, gate metal or fixed charge, and the layer was put at the interface by hand. The potentials have no explicit long-range electrostatics. PET-MAD's energies favour large dipoles more than r²SCAN's do, so it probably exaggerates differences between layers. The slab's free faces can set its gap. The melt's height is fixed by an assumed volume for each oxide, which the added thickness mostly repeats.", "note": "This is one small glass. Its step scatters from glass to glass by 0.6 to 1.2 V, depending on the layer, so only the mean of many is a prediction. A state's shares are as the DFT code divides it among the atoms, and another division would give other shares.", "zero_of_the_shifts": "The blank only adds HfO₂ to HfO₂, which should shift nothing, yet its vacuum step lies 0.26 ± 0.05 V from that of the stack with no layer, for an unknown cause. So the zero of these shifts is unsure by about that much, and those from the blank were mostly more negative than the measured ones. This layer's mean shift is negative from the blank and positive from the stack with no layer, so the calculation doesn't show which way it moves a threshold.", "threshold_shift_of_all_cells_V": {"mean": -0.209, "standard_error": 0.072, "cells": 126, "mean_from_the_stack_with_no_layer": 0.06}, "r2SCAN": {"vacuum_step_hafnia_less_silica_eV": -0.198, "slab_gap_eV": 3.597, "highest_filled_state_shares": {"O": 0.95, "Si": 0.0, "Hf": 0.05, "Ge": 0.0, "Ta": 0.0}, "lowest_empty_state_shares": {"O": 0.56, "Si": 0.09, "Hf": 0.03, "Ge": 0.16, "Ta": 0.16}, "threshold_shift_V": -1.729, "largest_force_left_eV_per_angstrom": 0.108, "dopants": {"Ge": {"effective_coordination_number": 3.98, "oxygen_bond_angstrom": 1.751, "share_of_its_oxygens_on_Si": 0.61, "share_of_its_oxygens_on_Hf": 0.26}, "Ta": {"effective_coordination_number": 4.71, "oxygen_bond_angstrom": 1.924, "share_of_its_oxygens_on_Si": 0.3, "share_of_its_oxygens_on_Hf": 0.5}}, "Si_O_Si_bridges": 39, "oxygens_on_one_Si": 18, "O_O_bonds": 0}, "structure_from_the_learned_potentials": {"cell_angstrom": [10.5, 10.5, 29.0], "elements": "O O O O Si O O Si Si Si O O Si O O O O Si Si O O O O O Si Si O Si O O O O O Si Si Si O Si Si Si Si O O O O O O Si O O O O O O O O O O Si Si Si O O Si O O Si O O O Si O O O O O Hf O O Hf O O O O Hf O O O O O O O Hf O Hf O Hf O O Hf O O Hf Hf Hf Hf O Hf Hf O O Hf O O Hf O O O O O O Hf Hf O Hf O O O O O Hf Hf Hf O O Hf O Hf O O Hf O O O Ge O O O Ge O Ta O Ge O Ge O O O O O O O O Ge O Ta Ge O O", "tags": "1011010000011000100100010110010101111111100011011001010111101110100100012111122221221221111122111222111211122112121221212111211212122222122112221111111111111111111111111", "positions_angstrom": [[1.889, 5.788, 10.49], [8.428, 9.501, 7.307], [1.028, 2.79, 9.658], [10.442, 9.406, 12.463], [6.46, 1.243, 5.83], [5.827, 7.576, 11.596], [7.334, 5.438, 5.547], [0.918, 10.482, 6.345], [5.293, 10.36, 8.075], [8.407, 6.592, 6.006], [3.147, 2.494, 5.913], [0.543, 3.601, 12.409], [7.341, 8.014, 11.123], [2.041, 4.934, 5.884], [6.105, 4.55, 7.797], [6.341, 0.931, 7.423], [5.177, 0.08, 9.672], [0.314, 2.493, 8.157], [7.405, 8.448, 8.002], [2.592, 8.304, 13.688], [0.814, 1.424, 7.067], [8.409, 8.034, 5.175], [5.873, 8.886, 7.614], [4.546, 5.23, 9.989], [0.693, 5.272, 6.751], [5.093, 1.182, 13.399], [5.488, 1.55, 11.888], [3.574, 0.929, 5.959], [9.287, 2.164, 8.55], [5.084, 2.726, 9.565], [3.861, 0.274, 7.434], [5.034, 2.584, 14.207], [2.281, 0.068, 5.446], [1.012, 9.07, 9.096], [10.408, 9.644, 14.126], [3.269, 5.112, 10.986], [3.755, 5.941, 12.31], [1.397, 6.852, 9.403], [8.651, 2.3, 10.086], [10.476, 4.402, 13.716], [2.756, 9.854, 14.175], [7.872, 6.982, 7.498], [10.147, 10.115, 5.396], [5.003, 0.852, 5.16], [3.779, 0.241, 13.298], [2.394, 8.177, 9.336], [0.218, 3.897, 7.416], [5.735, 1.462, 10.317], [1.622, 1.335, 11.828], [9.927, 5.966, 5.98], [1.153, 6.205, 7.979], [9.027, 0.015, 14.294], [7.592, 0.254, 5.17], [1.265, 0.014, 14.243], [3.555, 4.084, 7.924], [7.291, 1.484, 9.999], [4.896, 7.084, 14.074], [8.316, 3.839, 10.651], [1.458, 2.843, 11.263], [6.264, 4.364, 6.165], [5.308, 6.429, 12.6], [0.646, 10.41, 9.847], [0.071, 7.808, 9.633], [4.898, 4.13, 8.838], [10.311, 3.678, 15.198], [6.743, 2.852, 5.716], [3.355, 4.049, 6.298], [2.908, 3.586, 11.331], [0.94, 9.397, 7.549], [4.732, 4.597, 5.61], [8.635, 9.6, 5.698], [7.454, 8.502, 9.606], [4.739, 9.535, 22.024], [7.418, 8.209, 14.479], [8.848, 0.966, 20.098], [3.783, 6.167, 18.118], [6.368, 4.998, 17.609], [7.508, 0.789, 23.784], [2.21, 9.534, 21.818], [0.968, 2.536, 23.406], [7.508, 7.792, 23.796], [4.942, 3.654, 16.966], [7.507, 4.284, 23.79], [5.064, 4.29, 23.832], [1.564, 2.522, 19.835], [5.064, 7.784, 23.835], [4.743, 2.538, 22.019], [8.926, 6.958, 17.834], [6.135, 1.326, 19.56], [5.462, 8.569, 16.581], [0.969, 4.552, 19.847], [0.154, 9.14, 18.231], [6.213, 2.536, 23.413], [9.986, 9.535, 22.027], [0.191, 7.564, 16.977], [10.267, 2.682, 18.186], [4.514, 2.487, 19.083], [5.066, 0.788, 23.835], [7.459, 6.044, 21.835], [6.211, 9.535, 23.416], [2.779, 2.202, 15.565], [3.365, 7.802, 20.154], [7.677, 8.118, 18.99], [0.962, 6.036, 23.409], [7.782, 2.637, 19.572], [9.727, 0.549, 18.245], [0.81, 0.668, 16.882], [3.625, 7.786, 22.304], [6.207, 6.037, 23.416], [6.269, 6.738, 18.632], [8.208, 4.216, 17.441], [8.872, 7.788, 22.317], [8.784, 4.332, 20.184], [7.457, 9.537, 21.831], [2.609, 5.842, 19.679], [4.742, 6.038, 22.016], [10.32, 4.29, 23.837], [6.112, 3.83, 19.277], [2.261, 7.789, 23.782], [2.59, 2.443, 18.149], [9.988, 6.04, 22.023], [9.894, 5.824, 19.445], [6.4, 0.266, 17.909], [3.396, 1.203, 20.203], [3.628, 4.287, 22.301], [4.632, 1.066, 17.44], [6.335, 5.167, 12.529], [2.214, 2.538, 21.818], [1.065, 7.138, 19.167], [2.261, 4.283, 23.775], [1.667, 9.224, 19.685], [3.63, 0.786, 22.301], [8.876, 4.288, 22.316], [10.321, 0.788, 23.835], [9.99, 2.54, 22.023], [0.966, 9.534, 23.408], [9.054, 7.56, 20.261], [8.878, 0.787, 22.313], [2.261, 0.784, 23.772], [3.262, 9.94, 15.694], [4.47, 8.03, 18.332], [2.212, 6.042, 21.822], [10.319, 7.784, 23.84], [7.463, 2.542, 21.829], [7.574, 9.757, 13.685], [7.692, 9.349, 11.992], [6.494, 5.938, 15.866], [1.003, 5.696, 13.871], [7.999, 5.069, 11.885], [3.479, 4.893, 14.916], [2.638, 0.826, 16.876], [0.846, 0.617, 19.676], [9.89, 3.898, 16.93], [9.477, 1.529, 11.268], [6.097, 7.512, 15.36], [2.044, 7.065, 16.097], [8.163, 9.629, 17.78], [8.976, 4.866, 13.307], [8.284, 6.691, 11.293], [2.949, 9.526, 18.226], [0.219, 5.379, 17.411], [6.275, 0.309, 14.119], [7.913, 1.602, 17.727], [4.087, 3.352, 15.466], [5.913, 9.214, 19.152], [2.594, 6.512, 14.462], [0.235, 0.324, 11.476], [10.341, 8.426, 15.192], [3.463, 4.034, 20.135]]}, "structure_after_r2SCAN": {"cell_angstrom": [10.5, 10.5, 29.0], "elements": "O O O O Si O O Si Si Si O O Si O O O O Si Si O O O O O Si Si O Si O O O O O Si Si Si O Si Si Si Si O O O O O O Si O O O O O O O O O O Si Si Si O O Si O O Si O O O Si O O O O O Hf O O Hf O O O O Hf O O O O O O O Hf O Hf O Hf O O Hf O O Hf Hf Hf Hf O Hf Hf O O Hf O O Hf O O O O O O Hf Hf O Hf O O O O O Hf Hf Hf O O Hf O Hf O O Hf O O O Ge O O O Ge O Ta O Ge O Ge O O O O O O O O Ge O Ta Ge O O", "tags": "1011010000011000100100010110010101111111100011011001010111101110100100012111122221221221111122111222111211122112121221212111211212122222122112221111111111111111111111111", "positions_angstrom": [[2.012, 5.861, 10.51], [8.428, 9.501, 7.307], [1.08, 2.785, 9.629], [10.718, 9.342, 12.383], [6.46, 1.243, 5.83], [6.038, 7.55, 11.636], [7.334, 5.438, 5.547], [0.918, 10.482, 6.345], [5.293, 10.36, 8.075], [8.407, 6.592, 6.006], [3.147, 2.494, 5.913], [0.628, 3.626, 12.308], [7.532, 7.966, 11.092], [2.041, 4.934, 5.884], [6.105, 4.55, 7.797], [6.341, 0.931, 7.423], [5.196, 0.095, 9.666], [0.314, 2.493, 8.157], [7.405, 8.448, 8.002], [2.943, 8.165, 13.597], [0.814, 1.424, 7.067], [8.409, 8.034, 5.175], [5.873, 8.886, 7.614], [4.616, 5.272, 9.952], [0.693, 5.272, 6.751], [5.401, 1.104, 13.368], [5.667, 1.575, 11.861], [3.574, 0.929, 5.959], [9.287, 2.164, 8.55], [5.13, 2.733, 9.559], [3.861, 0.274, 7.434], [5.46, 2.49, 14.196], [2.281, 0.068, 5.446], [1.156, 9.088, 9.082], [10.751, 9.518, 14.054], [3.378, 5.15, 10.989], [3.969, 5.904, 12.314], [1.5, 6.87, 9.378], [8.725, 2.238, 10.108], [10.684, 4.398, 13.671], [3.104, 9.714, 14.09], [7.872, 6.982, 7.498], [10.147, 10.115, 5.396], [5.003, 0.852, 5.16], [4.102, 0.144, 13.222], [2.524, 8.162, 9.213], [0.218, 3.897, 7.416], [5.807, 1.465, 10.29], [1.752, 1.374, 11.828], [9.927, 5.966, 5.98], [1.153, 6.205, 7.979], [9.362, -0.119, 14.266], [7.592, 0.254, 5.17], [1.615, -0.13, 14.155], [3.555, 4.084, 7.924], [7.357, 1.453, 9.958], [5.221, 6.939, 14.115], [8.473, 3.77, 10.691], [1.564, 2.857, 11.213], [6.264, 4.364, 6.165], [5.538, 6.365, 12.601], [0.91, 10.45, 9.834], [0.217, 7.858, 9.676], [4.898, 4.13, 8.838], [10.518, 3.582, 15.085], [6.743, 2.852, 5.716], [3.355, 4.049, 6.298], [3.003, 3.619, 11.274], [0.94, 9.397, 7.549], [4.732, 4.597, 5.61], [8.635, 9.6, 5.698], [7.495, 8.487, 9.588], [5.402, 9.387, 21.861], [7.753, 8.067, 14.265], [9.443, 0.874, 19.913], [4.545, 6.002, 18.003], [6.698, 4.984, 17.637], [8.171, 0.641, 23.621], [2.873, 9.386, 21.655], [1.631, 2.388, 23.243], [8.171, 7.644, 23.633], [5.37, 3.564, 16.912], [8.171, 4.136, 23.627], [5.728, 4.142, 23.67], [2.137, 2.389, 19.731], [5.728, 7.636, 23.672], [5.406, 2.39, 21.856], [9.415, 6.846, 17.823], [6.782, 1.229, 19.286], [5.99, 8.535, 16.472], [1.595, 4.423, 19.675], [0.708, 8.998, 18.114], [6.876, 2.388, 23.25], [10.65, 9.387, 21.864], [0.61, 7.438, 16.882], [10.697, 2.58, 18.078], [5.109, 2.326, 18.94], [5.729, 0.64, 23.672], [8.122, 5.896, 21.672], [6.875, 9.387, 23.253], [3.231, 2.038, 15.482], [3.958, 7.654, 20.003], [8.25, 8.083, 19.018], [1.626, 5.888, 23.246], [8.404, 2.561, 19.289], [10.276, 0.406, 18.094], [1.331, 0.54, 16.751], [4.288, 7.638, 22.141], [6.87, 5.889, 23.253], [6.835, 6.727, 18.662], [8.574, 4.07, 17.421], [9.535, 7.64, 22.154], [9.43, 4.188, 20.042], [8.121, 9.389, 21.668], [3.228, 5.689, 19.52], [5.405, 5.89, 21.853], [10.983, 4.142, 23.674], [6.671, 3.719, 19.21], [2.924, 7.641, 23.619], [3.135, 2.296, 18.043], [10.651, 5.892, 21.86], [10.489, 5.715, 19.353], [6.976, 0.141, 17.648], [4.029, 1.046, 20.05], [4.291, 4.139, 22.138], [5.182, 0.936, 17.248], [6.541, 5.1, 12.48], [2.878, 2.39, 21.655], [1.683, 6.98, 18.994], [2.924, 4.135, 23.612], [2.22, 9.08, 19.566], [4.293, 0.638, 22.138], [9.539, 4.14, 22.153], [10.984, 0.64, 23.672], [10.654, 2.392, 21.86], [1.63, 9.386, 23.245], [9.755, 7.499, 20.141], [9.541, 0.639, 22.15], [2.924, 0.636, 23.609], [3.667, 9.773, 15.586], [5.077, 7.966, 18.272], [2.875, 5.894, 21.659], [10.982, 7.636, 23.677], [8.126, 2.394, 21.666], [7.914, 9.67, 13.59], [7.992, 9.302, 11.892], [7.005, 5.857, 15.853], [1.302, 5.602, 13.871], [8.211, 5.044, 11.876], [3.814, 4.754, 14.866], [3.158, 0.664, 16.822], [1.447, 0.479, 19.53], [10.236, 3.791, 16.839], [9.569, 1.407, 11.235], [6.535, 7.387, 15.291], [2.5, 6.965, 16.081], [8.724, 9.463, 17.677], [9.208, 4.966, 13.292], [8.458, 6.63, 11.183], [3.506, 9.421, 18.128], [0.641, 5.241, 17.274], [6.614, 0.214, 14.018], [8.516, 1.43, 17.441], [4.485, 3.241, 15.438], [6.467, 9.188, 19.016], [2.938, 6.384, 14.427], [0.418, 0.308, 11.455], [10.718, 8.274, 15.082], [4.071, 3.893, 19.979]]}, "run_times": ["melt and quench of 2 cells with the learned potential PET-MAD, 64 runs (169 atoms): 2,138 to 6,758 s each on 4 vCPUs (AMD EPYC, Intel Xeon).", "r²SCAN relaxation, 127 runs (169 atoms): 109 to 902 s each on 16 vCPUs (AMD EPYC, Intel Xeon).", "HSE06 single point, 4 runs (169 atoms): 449 to 876 s each on 16 vCPUs (AMD EPYC, Intel Xeon)."]}